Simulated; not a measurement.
{"formula": "Sr2Sn(Se4)(OH)6·6H2O", "space_group": "P-1", "property": "effective masses", "method": {"name": "r²SCAN+rVV10 without spin–orbit coupling or phonons, as the bare bands' conductivity masses, averaged over each edge's carriers at 300 K", "program": "The DFT code and BoltzTraP2 26.3.1"}, "notes": ["A carrier's mass is the harmonic mean over directions.", "The distance to the next band is the least at one k-point, among the states within 0.1 eV of the edge.", "Values are capped at 50 mₑ. A heavier mass is only rough, and the interpolation's noise can make it far too light.", "Coordinates of k are in the reciprocal axes of the conventional cell."], "caution": "Some of these results are doubtful; see the notes after them.", "values": {"electron_mass_mₑ": 0.5, "electron_masses_by_direction_mₑ": {"at 2° from a": 0.2, "at 13° from the normal to the ac plane": 0.96, "normal to the ab plane": "over 50"}, "electron_mass_within_layers_mₑ": 0.34, "electron_density_of_states_mass_mₑ": 1.5, "effective_density_of_conduction_states_at_300_K_per_cm3": 4.8e+19, "conduction_bottom_at": "zone-boundary point k = (0.5, −0.5, 0)", "distance_to_the_next_conduction_band_eV": 1.06, "hole_mass_mₑ": 2.6, "hole_masses_by_direction_mₑ": {"at 7° from [110]": 1.1, "at 14° from [1−10]": 4.2, "at 2° from the normal to the ab plane": 46}, "hole_mass_within_layers_mₑ": 1.7, "hole_density_of_states_mass_mₑ": 3.7, "effective_density_of_valence_states_at_300_K_per_cm3": 1.8e+20, "valence_top_at": "Γ", "distance_to_the_next_valence_band_eV": 0.72}, "structure": {"cell": {"a": 5.903, "b": 8.368, "c": 9.376, "alpha": 96.87, "beta": 104.98, "gamma": 110.17}, "sites": [["Sr", "2i", 0.3358, 0.7035, 0.9626], ["Sn", "1a", 0, 0, 0], ["O", "2i", 0.1266, 0.8437, 0.1278], ["O", "2i", 0.1446, 0.6363, 0.665], ["O", "2i", 0.1592, 0.4954, 0.1374], ["O", "2i", 0.2583, 0.9888, 0.8928], ["O", "2i", 0.2895, 0.2256, 0.142], ["O", "2i", 0.3052, 0.3822, 0.8575], ["H", "2i", 0.0126, 0.3559, 0.3925], ["H", "2i", 0.1337, 0.2997, 0.8531], ["H", "2i", 0.2176, 0.9053, 0.2329], ["H", "2i", 0.2049, 0.9813, 0.7845], ["H", "2i", 0.2235, 0.3997, 0.1384], ["H", "2i", 0.2377, 0.5644, 0.2417], ["H", "2i", 0.2529, 0.6586, 0.6009], ["H", "2i", 0.3159, 0.2311, 0.2501], ["H", "2i", 0.3081, 0.3681, 0.7531], ["Se", "2i", 0.215, 0.0087, 0.5155], ["Se", "2i", 0.4105, 0.3062, 0.5212]], "relaxed_in": "r²SCAN+rVV10", "starting_structure": "a calculated one from the Materials Project"}, "ground_state": {"method": "r²SCAN+rVV10", "program": "dft", "energy_above_hull_meV_per_atom": 0, "magnetic_order": "none"}, "notes_on_the_results": {"notes": ["Electrons, whose edge lies at the zone-boundary point k = (0.5, −0.5, 0): 0.20 mₑ at 2° from a, 0.96 at 13° from the normal to the ac plane and 1200 normal to the ab plane, with a harmonic mean of 0.50. Within the layers the mass runs from 0.20 mₑ at 2° from a to 0.96 at 13° from the normal to the ac plane, with a harmonic mean of 0.34. Their density-of-states mass, with all bands and valleys, is 1.53 mₑ. At the edge's own wavevector, the next band lies 1.39 eV higher. Among the states within 0.1 eV of the edge, that vertical distance falls to about 1.06 eV.", "The gap of these bands, 0.81 eV, is well under HSE06's with spin–orbit coupling, 1.46, so a light band's mass is probably too light.", "The remaining notes are on the crystal's structure and ground state.", "At its size, the gap in r²SCAN+rVV10 is typically 20 to 40% too narrow, by our tests, and can be under half the real one."], "on_the_method": {"known_error": "These bands' gap is far from HSE06's, which our tests don't cover, and a light band's mass can then be off by a factor of two or more."}}, "run_times": {"this_property": ["r²SCAN+rVV10 single point with band energies, 5 runs (37 atoms, 72 k-points): from 23 s (bands at 71 k-points) to 55 s (bands at 320 k-points) on 16 vCPUs (AMD EPYC), summing to 3.1 min.", "BoltzTraP2, band interpolation and Boltzmann transport (37 atoms, 2 bands, 578 irreducible k-points): 6 s on 4 vCPUs (AMD EPYC).", "Together these used 49 vCPU-minutes."]}}